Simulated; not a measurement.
{"material": "amorphous Si₉₁P₉ oxide", "family": "silicate glasses and oxynitrides", "design": {"base": "Si", "second": "P", "second_percent": 9, "third": null, "third_percent": 0, "fourth": null, "fourth_percent": 0, "nitrogen": 0}, "nominal_atomic_percent": {"O": 67.16, "P": 2.96, "Si": 29.89}, "method": "One cell of this glass, which learned potentials quenched from the melt and DFT then relaxed. One cell's values scatter about the glass's. Springs kept the hot anions from pairing. So fast a quench leaves more disorder than a real glass has, and the composition may really crystallise or unmix. VASP then calculated the cells in r²SCAN+rVV10 at one k-point, without spin. A cell counts as relaxed if no force is over 0.15 eV/Å. A learned potential proposes how the ions follow a strain or a field, and directions in which it slides are pinned. That can leave one cell's modulus a fifth too high. The moduli are Voigt's averages, an upper bound. Neighbours are counted within 1.32 times the cation's usual distance to its three nearest anions, and their means are over the cations. The mean bond length averages each kind of bond's median. The formation energy is from the elements' crystals and molecules, whose runs had their own cutoff and k-meshes, with no correction. The electrons' responses are plain r²SCAN's. The spectrum is of independent electrons on a finer mesh, with the empty bands raised by HSE06's shift. Tauc's line is fitted where α is 30,000 to 200,000 per cm, and no gap is given where it ends well below the cells' lowest transitions. The index is at 633 nm, from ε∞ in a finite field, with that spectrum's dispersion.", "check_against_measurements": {"summary": "Against measurements on dense films and bulk glasses of oxides and oxynitrides, this method's mean error, and its root-mean-square error in a change, were: density 1% low and 5% (45 cases); Young's modulus 18% low and 21% (29 cases); index 1% high and 3% (34 cases); dielectric constant κ 3% low and 37% (76 cases); Tauc gap 13% low and 23% (31 cases, and 1 with no value). Over amorphous materials of all sorts, they were 1% high and 2% for 50 bond lengths, and 1% high and 13% for 53 coordination numbers. No formation energy or thermal conductivity was compared.", "properties": {"density": {"bar": "met", "least_change_taken_as_resolved": "12%"}, "Young's modulus": {"bar": "missed, with an error in a change of 21% (23% among films), against a bar of 11% and 64% for predicting no change", "least_change_taken_as_resolved": "26%"}, "refractive index": {"bar": "missed, with an error in a change of 4.1% among films, against a bar of 3.5% and 19% for predicting no change", "least_change_taken_as_resolved": "7%"}, "dielectric constant κ": {"bar": "missed, with an error in a change of 37% (45% among films), against a bar of 15% and 90% for predicting no change", "least_change_taken_as_resolved": "57%"}, "Tauc gap": {"bar": "missed, with an error in a change of 23%, against a bar of 9% and 39% for predicting no change", "least_change_taken_as_resolved": "26%"}, "mean bond length": {"bar": "missed, with an error in a change of 2.7% among films, against a bar of 2% and 22% for predicting no change", "least_change_taken_as_resolved": "4%"}, "mean coordination number": {"bar": "missed, with an error in a change of 13% (15% among films), against a bar of 10% and 69% for predicting no change", "least_change_taken_as_resolved": "17%"}}}, "atoms_in_the_cell": {"O": 65, "P": 2, "Si": 30}, "density_g_per_cm3": 2.236, "youngs_modulus_gpa": 66.468, "mean_coordination": 4.031, "mean_bond_length_angstrom": 1.615, "formation_energy_ev_per_atom": -2.927, "static_dielectric_constant": 3.747, "refractive_index": 1.463, "tauc_gap_ev": 7.972, "bulk_modulus_gpa": 32.732, "shear_modulus_gpa": 28.612, "electronic_dielectric_constant": 2.12, "hse06_gap_between_levels_at_gamma_ev": 6.615, "failures": [], "structure_from_the_learned_potential": {"cubic_cell_side_angstrom": 11.296, "positions_angstrom": {"O": [[4.389, 0.422, 9.743], [10.115, 0.925, 7.516], [1.551, 3.877, 10.353], [0.32, 9.077, 3.237], [1.769, 0.071, 9.428], [6.684, 4.675, 1.445], [4.447, 5.506, 7.298], [1.796, 11.233, 3.82], [4.001, 0.96, 2.608], [5.991, 6.208, 9.32], [2.734, 2.604, 0.993], [8.409, 5.495, 8.618], [9.661, 2.188, 5.194], [10.765, 9.909, 8.347], [4.213, 10.885, 4.884], [3.3, 0.057, 7.305], [3.485, 7.531, 0.518], [9.64, 0.319, 10.037], [2.94, 2.273, 8.662], [8.192, 10.515, 8.155], [7.728, 9.88, 5.651], [9.681, 5.591, 6.215], [0.347, 10.89, 0.286], [10.561, 7.97, 6.687], [3.046, 10.756, 0.321], [2.066, 4.465, 7.775], [9.35, 4.97, 1.482], [8.812, 7.637, 4.767], [2.182, 8.477, 4.776], [7.934, 6.282, 11.047], [6.926, 3.908, 10.285], [8.306, 9.72, 3.176], [0.302, 4.027, 1.342], [1.77, 8.879, 10.374], [3.071, 4.519, 5.236], [9.207, 11.167, 1.221], [9.192, 3.311, 7.48], [5.63, 10.783, 0.483], [7.71, 1.168, 6.517], [2.752, 5.132, 1.139], [9.94, 2.898, 2.935], [5.488, 2.471, 0.893], [3.098, 1.957, 4.843], [4.623, 6.666, 2.595], [10.607, 2.046, 0.496], [4.17, 3.524, 2.989], [2.32, 6.669, 6.475], [8.201, 1.096, 3.415], [3.968, 4.5, 9.636], [7.251, 4.624, 6.44], [4.368, 9.293, 10.1], [0.071, 10.263, 5.672], [5.775, 10.787, 7.089], [5.387, 3.245, 5.262], [3.458, 7.049, 9.208], [8.32, 2.747, 0.898], [1.627, 8.986, 7.337], [1.965, 7.021, 2.639], [7.765, 3.433, 4.113], [6.222, 5.556, 4.255], [6.315, 8.186, 4.108], [0.038, 6.78, 4.469], [7.43, 6.875, 2.288], [10.48, 0.038, 3.499], [4.065, 8.87, 6.565]], "P": [[8.88, 2.403, 3.881], [4.481, 10.653, 10.91]], "Si": [[9.982, 3.396, 1.305], [2.609, 8.223, 6.312], [9.666, 11.054, 8.561], [3.267, 0.572, 4.002], [7.32, 5.431, 9.821], [9.052, 11.076, 2.796], [1.124, 7.766, 3.759], [8.662, 4.81, 7.195], [1.761, 3.907, 0.686], [10.283, 0.514, 0.2], [2.599, 3.761, 9.146], [7.934, 5.715, 1.274], [3.097, 0.702, 8.76], [9.142, 1.908, 6.728], [6.623, 4.236, 5.029], [4.507, 5.834, 8.892], [6.85, 3.325, 0.546], [7.34, 10.893, 6.836], [6.099, 6.809, 3.245], [1.648, 10.46, 10.765], [0.406, 10.468, 4.086], [10.096, 6.987, 5.504], [4.13, 2.386, 1.804], [3.229, 6.538, 1.755], [7.774, 8.833, 4.421], [3.227, 8.141, 10.368], [2.968, 5.233, 6.672], [3.914, 3.318, 4.572], [0.094, 9.312, 6.995], [4.345, 10.471, 6.442]]}}, "structure_relaxed_by_dft": {"cubic_cell_side_angstrom": 11.302, "positions_angstrom": {"O": [[4.382, 0.418, 9.753], [10.13, 0.918, 7.519], [1.549, 3.895, 10.354], [0.306, 9.089, 3.244], [1.766, 0.072, 9.442], [6.688, 4.668, 1.439], [4.455, 5.505, 7.292], [1.79, 11.237, 3.826], [3.991, 0.956, 2.601], [5.997, 6.209, 9.325], [2.74, 2.605, 0.973], [8.415, 5.498, 8.621], [9.666, 2.199, 5.198], [10.771, 9.907, 8.357], [4.215, 10.891, 4.882], [3.303, 0.053, 7.312], [3.503, 7.517, 0.506], [9.659, 0.326, 10.045], [2.938, 2.278, 8.671], [8.197, 10.533, 8.17], [7.747, 9.883, 5.67], [9.68, 5.59, 6.206], [0.342, 10.882, 0.295], [10.574, 7.967, 6.688], [3.049, 10.759, 0.322], [2.073, 4.469, 7.768], [9.351, 4.97, 1.489], [8.825, 7.647, 4.762], [2.173, 8.486, 4.778], [7.932, 6.28, 11.057], [6.935, 3.908, 10.286], [8.297, 9.738, 3.188], [0.305, 4.026, 1.345], [1.78, 8.88, 10.382], [3.083, 4.524, 5.224], [9.21, 11.184, 1.231], [9.208, 3.312, 7.49], [5.62, 10.806, 0.493], [7.723, 1.17, 6.517], [2.752, 5.132, 1.148], [9.938, 2.899, 2.938], [5.493, 2.465, 0.886], [3.1, 1.955, 4.839], [4.614, 6.668, 2.613], [10.617, 2.046, 0.503], [4.171, 3.517, 2.979], [2.332, 6.673, 6.467], [8.2, 1.11, 3.425], [3.966, 4.51, 9.633], [7.258, 4.611, 6.448], [4.378, 9.302, 10.119], [0.065, 10.265, 5.682], [5.781, 10.797, 7.084], [5.391, 3.237, 5.256], [3.472, 7.063, 9.196], [8.33, 2.748, 0.897], [1.633, 8.986, 7.342], [1.967, 7.048, 2.626], [7.776, 3.442, 4.12], [6.221, 5.557, 4.262], [6.318, 8.191, 4.129], [0.04, 6.78, 4.465], [7.419, 6.873, 2.294], [10.473, 0.046, 3.516], [4.072, 8.875, 6.563]], "P": [[8.886, 2.413, 3.89], [4.48, 10.664, 10.919]], "Si": [[9.987, 3.398, 1.311], [2.614, 8.229, 6.311], [9.679, 11.058, 8.573], [3.264, 0.567, 4.0], [7.328, 5.433, 9.825], [9.046, 11.091, 2.806], [1.117, 7.776, 3.753], [8.672, 4.809, 7.2], [1.762, 3.91, 0.683], [10.291, 0.514, 0.206], [2.596, 3.768, 9.145], [7.935, 5.717, 1.28], [3.092, 0.704, 8.765], [9.158, 1.908, 6.737], [6.627, 4.237, 5.033], [4.514, 5.84, 8.887], [6.856, 3.316, 0.539], [7.349, 10.904, 6.847], [6.093, 6.818, 3.26], [1.645, 10.461, 10.776], [0.396, 10.48, 4.097], [10.103, 6.988, 5.503], [4.133, 2.378, 1.794], [3.231, 6.542, 1.755], [7.779, 8.842, 4.434], [3.237, 8.142, 10.368], [2.975, 5.236, 6.661], [3.918, 3.314, 4.562], [0.096, 9.31, 7.006], [4.35, 10.478, 6.442]]}}, "run_times": ["melt and quench on the learned potential PET-MAD-S 1.6 (with VASP's single points, to correct its pressure), 6 runs (97 to 101 atoms): 4,588 to 13,615 s each on 4 vCPUs (AMD EPYC, Intel Xeon).", "r²SCAN+rVV10 relaxation in VASP, 6 runs (97 to 101 atoms): 236 to 469 s each on 16 vCPUs (AMD EPYC, Intel Xeon).", "r²SCAN response to a field in VASP, 4 runs (97 to 101 atoms): 1,219 to 1,829 s each on 16 vCPUs (AMD EPYC).", "r²SCAN+rVV10 force constants in VASP, 4 runs (97 to 101 atoms): 578 to 838 s each on 16 vCPUs (AMD EPYC).", "r²SCAN+rVV10 elastic constants in VASP, 6 runs (97 to 101 atoms): 649 to 1,323 s each on 16 vCPUs (AMD EPYC, Intel Xeon).", "HSE06 levels in VASP, 4 runs (97 to 101 atoms): 145 to 168 s each on 16 vCPUs (AMD EPYC).", "r²SCAN optical spectrum in VASP, 4 runs (97 to 101 atoms): 419 to 780 s each on 16 vCPUs (AMD EPYC, Intel Xeon).", "r²SCAN response to a field in VASP (again, by damped steps, as the Born charges had missed their sum rule), 2 runs (97 to 101 atoms): 2,145 to 2,350 s each on 16 vCPUs (AMD EPYC)."]}